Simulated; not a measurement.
{"formula": "Ca3Mn2Si3O12", "space_group": "I4_1/a", "property": "lattice thermal conductivity", "of": {"temperature_K": 600}, "method": {"name": "the phonons' Boltzmann equation with three-phonon, four-phonon and isotope scattering but none by spins, and wave-like tunnelling between branches, on forces from r²SCAN+U", "program": "The DFT code, phono3py 4.13 and FourPhonon 1.3, with our own scripts for the force constants", "known_error": "In our test of r²SCAN near 300 K on 44 crystals that are bonded in three dimensions, it lay typically 13% above single crystals' measured values and 50% above polycrystals', and one in ten was off by a factor of 2. None of those was a metal or a magnet, or held hydrogen."}, "notes": ["The crystal is taken as perfectly ordered, and any mixing of its elements on one kind of site, as in a solid solution, would usually lower the conductivity, and greatly if their masses differ widely.", "The conductivity is a mean over directions, for the perfect lattice as it is at 0 K, whether or not that survives to this temperature.", "The force constants were fitted to the forces in 36 randomly displaced supercells, with Born charges found by perturbation theory with PBEsol+U, on the crystal as relaxed in that, with a U of 3.9 eV on Mn.", "The forces are those of the antiferromagnetic state that was calculated, at 0 K. Heat that the spins carry is left out, and so is their scattering of phonons. That scattering would lower the lattice's part, above all where the spins are disordered. In our test at 300 K, MnF₂, MnO and MnTe, and NiO and Fe₂O₃ with a U, came out at 0.7 to 1.4 times their measured conductivities, but Cr₂O₃ at 3.4 times.", "The strongest bonds set the cubic forces' share, which says little of a loosely held atom.", "The carriers' medians are weighted by the heat that each mode carries, and that of the free path needn't be the product of the other two. These medians follow whichever modes still carry the heat, so more scattering can raise them.", "Branches are counted from the lowest at each wavevector.", "The phonons' mesh has 250 wavevectors, and a listed mode's share of the heat is that of all its equivalent wavevectors together. The modes nearest Γ also stand for the longer waves that the mesh misses, so their shares, and those of the lowest frequencies, depend on the mesh.", "Tunnelling between branches is in the conductivity, and is left out of the shares of the heat and of the medians.", "An element's sites are numbered in the order in which the structure lists them.", "The heat capacity and the diffusivity too are the vibrations' alone.", "Wavevectors q are in the reciprocal axes of the conventional cell.", "The remaining notes are on the crystal's structure and ground state.", "In our tests on oxides, the gap in r²SCAN with a U missed measured ones by 0.5 eV on average, and was about as often too wide as too narrow.", "r²SCAN+U can choose the wrong magnetic order, or give one to a crystal that really has none.", "With a U, an order of the d orbitals can distort a crystal far more than it really does."], "values": {"conductivity_W_per_m_K": 2.1, "conductivity_by_axis_W_per_m_K": {"a": 2.2, "b": 2.2, "c": 2.1}, "isotopically_pure_conductivity_W_per_m_K": 2.1, "conductivity_in_100_nm_grains_W_per_m_K": 2.0, "conductivity_by_axis_within_one_100_nm_grain_W_per_m_K": {"a": 2.0, "b": 2.0, "c": 2.0}, "frequency_below_which_heat_is_carried_in_100_nm_grains_cm-1": {"50%": 91, "90%": 364}, "percent_of_heat_by_the_lowest_three_branches_in_100_nm_grains": 49, "lattice_thermal_diffusivity_mm2_per_s": 0.64, "isochoric_heat_capacity_MJ_per_m3_K": 3.37, "heat_carriers": {"median_free_path_nm": 7.3, "median_speed_km_per_s": 4.0, "median_lifetime_ps": 1.5, "percent_of_heat_capacity_that_carries_half_the_heat": 0.28}, "frequency_below_which_heat_is_carried_cm-1": {"50%": 65, "90%": 324}, "percent_of_heat_by_frequency_cm-1": {"0 to 100": 61, "100 to 200": 20, "200 to 300": 8, "300 to 400": 3, "400 to 500": 2, "500 to 600": 1, "over 600": 4}, "percent_of_heat_by_branch": {"1": 14, "2": 25, "3": 18, "4": 3, "5": 5, "6": 3, "7 to 240": 33}, "modes_that_carry_the_most_heat": [{"branch": 2, "at": "q = (1/5, 0, 0)", "equivalent_wavevectors": 4, "frequency_cm-1": 24, "speed_km_per_s": 4.3, "lifetime_ps": 26, "percent_of_heat": 7.7}, {"branch": 3, "at": "q = (1/5, 0, 0)", "equivalent_wavevectors": 4, "frequency_cm-1": 43, "speed_km_per_s": 7.5, "lifetime_ps": 4.4, "percent_of_heat": 4.1}, {"branch": 3, "at": "q = (0, 0, 1/5)", "equivalent_wavevectors": 2, "frequency_cm-1": 45, "speed_km_per_s": 8.1, "lifetime_ps": 7.3, "percent_of_heat": 3.8}, {"branch": 1, "at": "q = (1/5, 0, 1/5)", "equivalent_wavevectors": 8, "frequency_cm-1": 33, "speed_km_per_s": 4.1, "lifetime_ps": 7.6, "percent_of_heat": 3.6}, {"branch": 3, "at": "q = (1/5, 1/5, 0)", "equivalent_wavevectors": 4, "frequency_cm-1": 62, "speed_km_per_s": 7.8, "lifetime_ps": 4.2, "percent_of_heat": 3.5}, {"branch": 3, "at": "q = (1/5, 0, 1/5)", "equivalent_wavevectors": 8, "frequency_cm-1": 59, "speed_km_per_s": 7.1, "lifetime_ps": 2.4, "percent_of_heat": 3.4}, {"branch": 2, "at": "q = (1/5, 0, 1/5)", "equivalent_wavevectors": 8, "frequency_cm-1": 36, "speed_km_per_s": 4.4, "lifetime_ps": 5.0, "percent_of_heat": 2.7}, {"branch": 1, "at": "q = (1/5, 0, 0)", "equivalent_wavevectors": 4, "frequency_cm-1": 22, "speed_km_per_s": 4.0, "lifetime_ps": 9.4, "percent_of_heat": 2.5}], "heat_capacity_weighted_anharmonic_linewidth_percent_of_frequency": 4.0, "cubic_forces_at_classical_thermal_displacements_percent_of_harmonic": 20, "four_phonon_percent_of_heat_carrying_phonons_scattering": 9, "tunnelling_percent_of_conductivity": 60}, "structure": {"origin_choice": 2, "cell": {"a": 12.058, "c": 12.099}, "sites": [["Ca", "8e", 0, 0.25, 0.3726], ["Ca", "16f", 0.1251, 0.0025, 0.7502], ["Mn", "8c", 0, 0, 0], ["Mn", "8d", 0, 0, 0.5], ["Si", "4a", 0, 0.25, 0.125], ["Si", "4b", 0, 0.25, 0.625], ["Si", "16f", 0.1251, 0.4959, 0.7588], ["O", "16f", 0.0377, 0.4478, 0.8534], ["O", "16f", 0.0411, 0.0469, 0.3337], ["O", "16f", 0.0447, 0.1528, 0.0407], ["O", "16f", 0.0501, 0.3434, 0.5386], ["O", "16f", 0.1472, 0.0424, 0.5418], ["O", "16f", 0.1658, 0.4638, 0.0583]], "relaxed_in": "r²SCAN+U (U = 1.7 eV on Mn)", "starting_structure": "a calculated one from the Materials Project"}, "ground_state": {"method": "r²SCAN+U", "program": "dft", "energy_above_hull_meV_per_atom": 5, "magnetic_order": "antiferromagnetic"}, "notes_on_the_results": {"notes": ["The conductivity would be 4% higher without four-phonon scattering, and unchanged in the relaxation-time approximation.", "Our own correction for the longest sound waves, which phono3py's mesh samples poorly, gives 6% of the conductivity.", "The grains' walls are taken to scatter every phonon. The conductivity in grains includes 1.3 W/(m K) of tunnelling, which was calculated again with the walls' scattering added to the modes' widths. The values by axis within one grain include tunnelling.", "Tunnelling isn't calculated again for the mean values without four-phonon scattering and with one isotope of each element, but is held at 1.3 W/(m K).", "By the fitted force constants, the lowest optical mode at Γ is 93 cm⁻¹, with 60% of its kinetic energy on O (29% on O4 and 14% on O2), 21% on Ca (12% on Ca1) and 19% on Si; and the lowest mode of the waves that double the cell, at the zone-boundary point q = (0, 0, 1), is 55 cm⁻¹, moving the atoms mostly perpendicular to c, with 53% of its kinetic energy on O (21% on O4 and 12% on O2), 20% on Si, 13% on Mn and 13% on Ca. A mode can be low because its atoms are heavy, so these shares needn't show which atom is held most loosely.", "A separate calculation of its harmonic spectrum, by frozen waves, found no imaginary mode at its own wavevectors.", "The remaining notes are on the crystal's structure and ground state.", "The crystal's relaxation began in space group Ia-3d with 80 atoms in the primitive cell, and didn't keep that symmetry."]}, "run_times": {"this_property": ["Drawing of randomly displaced supercells: 10 s on 4 vCPUs (AMD EPYC).", "r²SCAN+U single point, 38 runs (spin-polarised): from 90 s (240 atoms, 2 k-points) to 9.9 min (240 atoms, 12 k-points) on 16 vCPUs (AMD EPYC), summing to 2.7 h.", "r²SCAN+U single point, 2 runs (400 atoms, 2×2×2 k-mesh, spin-polarised): 9.2 to 9.3 min each on 32 vCPUs (AMD EPYC).", "PBEsol+U single point, 3 runs (80 atoms, spin-polarised): from 25 s (16 k-points) to 57 s (45 k-points) on 16 vCPUs (AMD EPYC), summing to 1.8 min.", "PBEsol+U search for the lowest filling of the orbitals (80 atoms, 4 k-points, spin-polarised, light settings): 58 s on 4 vCPUs (AMD EPYC).", "PBEsol+U relaxation (80 atoms, 16 k-points, spin-polarised, 7 steps): 70 s on 16 vCPUs (AMD EPYC).", "PBEsol+U single point with band energies, 2 runs (80 atoms, 45 k-points, spin-polarised): 79 s (bands at 26 k-points) and 79 s (bands at 25 k-points) on 16 vCPUs (AMD EPYC).", "PBEsol+U DFPT permittivity and Born charges with their ground state (80 atoms, 3×3×3 k-mesh, further k-points of its own for the field's response, spin-polarised): 5.9 min on 16 vCPUs (AMD EPYC).", "phono3py and FourPhonon, phonon Boltzmann transport with three-phonon scattering and randomly sampled four-phonon processes, after a fit of force constants to given forces (80 atoms, 250 three-phonon q-points): 69 min on 32 vCPUs (AMD EPYC).", "Together these used 94 vCPU-hours."]}}